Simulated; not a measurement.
{"material": "Zr₂Ni on GaN(0001)", "family": "contacts to nitride semiconductors", "design": {"semiconductor": "GaN", "face": "(0001)", "contact": "Zr2Ni"}, "name": "Zr₂Ni on GaN(0001)", "semiconductor": "GaN", "semiconductor_face": "(0001)", "contact": "Zr2Ni", "contact_structure": "relaxed from COD 1539772", "contact_space_group": "I4/mcm", "spin": "none, so any magnetic order is left out", "terminating_element": null, "segregated_element": null, "method": "Periodic cells of alternating semiconductor and contact, each with two interfaces and its own orientation of the contact, which takes the strain. The learned potential PET-MAD chose each cell's endings and arrangement. Our DFT code then relaxed all but the semiconductor's middle in r²SCAN (PAW, 480 eV). A barrier joins r²SCAN's Fermi level to the bulk's HSE06 band edges through the electrostatic potential in that middle, with spin–orbit coupling in the valence edge. It is the named face's, and the interface energy is the mean of that face's and the opposite one's. The interface energy is against the bulk semiconductor and the strained contact, whose strain energy is the learned potential's, at the chemical potentials given, which are in the middle of any range that is left free, and against the pure element for any added atoms. That with no reservoir has each cell at the potentials that favour it least, of those that the two crystals allow. A relaxation has settled once its forces are under 0.12 eV/Å and the next step promises under 0.03 eV, or once they are under 0.35 eV/Å and two steps have gained under 0.03 eV.", "check_against_measurements": {"summary": "This method failed its comparison with measurements on such contacts. Against published electron barriers of 13 contacts on GaN and AlN, it was 1.16 eV off (root mean square), though studies of n-type and p-type layers differ by more than that among themselves. Within one study, the difference between two contacts was 1.00 eV off, which is worse than the 0.42 eV of predicting none. AlGaN₂, BN, most compounds and interface energies are unchecked. That comparison came before the search was made to favour stoichiometric faces, and a rerun of most of its cases was still worse than predicting none. The calculated gaps of GaN and AlN are 3.15 and 5.61 eV, against a measured 3.43 (Liu et al., MRS Proceedings) and 6.02 (Physical Review B 82, 075208, 2010). So these values are this method's, and aren't known to be a real contact's.", "properties": {}}, "notes": ["on this polar face the barrier is rough, as the potential's slope in the semiconductor's middle is followed in a straight line to the face", "every interface is clean and at 0 K; the search lets the outer 3 to 4 Å of each crystal mix, which for a reactive metal can take up most or all of the contact, as that may be only 11 Å thick", "the search is short and can miss the lowest arrangement, and the barriers have no image lowering or band bending", "the k-mesh is shifted to leave out the zone's centre, so states at a band's very edge aren't sampled; a negative barrier means that the Fermi level lies in the band, and its size is rough", "VASP supplied the band edges' small steps from the k-mesh to the true extrema, and the spin–orbit shift", "in choosing the cells, any more or less N than a stoichiometric face has was priced at whichever end of the semiconductor's range of chemical potentials favours it least", "the search could add or remove outer atoms, so the element that meets the contact needn't be the one that usually ends this face"], "caution": "Some of these results are doubtful; see the notes after them.", "electron_barrier_eV": 0.36, "hole_barrier_eV": 2.79, "hse06_band_gap_eV": 3.15, "interface_energy_J_per_m2": -1.93, "interface_energy_with_no_reservoir_J_per_m2": -0.99, "values_are": "means over the cells", "cells_without_a_result": 0, "barrier_standard_error_eV": 0.48, "barrier_standard_error_is": "from these cells' scatter", "chemical_potentials_against_the_elements_eV": {"Ga": -0.65, "N": -0.65, "Zr": -0.23, "Ni": -0.47}, "cells": [{"contact_face": "(110)", "contact_strains_percent": [5.3, 4.5], "area_angstrom2": 26.4, "formula": "Ga24N27Ni7Zr17", "electron_barrier_eV": -0.11, "hole_barrier_eV": 3.27, "interface_energy_J_per_m2": -2.01, "rough_electron_barrier_at_the_opposite_face_eV": 0.86, "depth_of_the_deepest_atom_whose_bonding_differs_from_the_bulks_angstrom": 5.1, "k_mesh": [6, 6, 1], "largest_force_eV_per_angstrom": 0.092, "relaxation_settled": true, "thickest_mixed_layer_angstrom": 2.4, "contact_atoms": 24, "contact_atoms_over_3.6_angstrom_from_the_semiconductors": 12, "structure_from_the_learned_potential": {"lattice_angstrom": [[0.0, 5.523, 0.0], [-4.783, -2.761, 0.0], [1.77, -0.12, 40.165]], "species": ["Zr", "Zr", "Zr", "N", "N", "N", "Zr", "Zr", "Ni", "Ga", "Ga", "Ga", "N", "N", "N", "Ga", "Ga", "Ga", "N", "N", "N", "Ga", "Ga", "Ga", "N", "N", "N", "Ga", "Ga", "Ga", "N", "N", "N", "Ga", "Ga", "Ga", "N", "N", "N", "Ga", "Ga", "Ga", "N", "N", "N", "Ga", "Ga", "Ga", "Ga", "Ga", "N", "N", "N", "Ga", "Zr", "N", "N", "N", "Zr", "Zr", "Zr", "Ni", "Ni", "Zr", "Zr", "Zr", "Zr", "Ni", "Ni", "Zr", "Zr", "Zr", "Zr", "Ni", "Ni"], "cartesian_positions_angstrom": [[0.02, 3.714, -15.394], [-3.163, -1.821, -15.142], [-1.582, 0.931, -13.955], [-1.551, 3.161, -13.798], [-3.537, -0.18, -13.811], [0.346, -0.223, -13.796], [0.009, 3.678, -12.356], [-3.184, -1.842, -12.265], [-1.601, 0.916, -11.438], [-3.267, 1.882, -10.038], [0.07, 1.882, -10.045], [-1.581, 4.516, -10.041], [-3.191, 1.843, -8.095], [0.006, 1.844, -8.099], [-1.59, -0.925, -8.097], [-4.783, 2.764, -7.453], [-1.591, 2.758, -7.454], [-3.183, 0.001, -7.454], [-3.187, 0.001, -5.514], [-0.0, 0.001, -5.513], [-1.593, 2.761, -5.513], [0.002, 1.842, -4.862], [-1.593, -0.92, -4.862], [-3.187, 1.842, -4.863], [0.0, 1.841, -2.917], [-1.594, -0.92, -2.917], [-3.188, 1.841, -2.917], [-3.188, 0.0, -2.277], [0.0, 0.0, -2.277], [-1.594, 2.761, -2.277], [-3.188, 0.0, -0.32], [0.0, 0.0, -0.32], [-1.594, 2.761, -0.32], [0.0, 1.841, 0.32], [-1.594, -0.92, 0.32], [-3.188, 1.841, 0.32], [0.0, 1.841, 2.277], [-1.594, -0.92, 2.277], [-3.188, 1.841, 2.277], [-3.188, 0.0, 2.917], [0.0, 0.0, 2.917], [-1.594, 2.761, 2.917], [-3.192, -0.002, 4.892], [0.012, -0.033, 4.881], [-1.617, 2.789, 4.879], [-0.014, 1.835, 5.546], [-1.608, -0.883, 5.524], [-3.162, 1.81, 5.523], [-4.558, 3.128, 7.695], [-1.16, 2.764, 7.696], [-2.992, 1.926, 7.607], [-1.417, -0.799, 7.605], [0.269, 1.99, 8.891], [-2.828, 0.202, 8.672], [-0.501, 1.543, 10.721], [-2.34, 0.487, 10.681], [-0.554, 3.158, 11.952], [-3.914, -2.07, 11.958], [-2.074, -1.079, 12.335], [-3.557, 1.492, 12.324], [-0.244, 1.696, 13.796], [-0.284, 4.465, 14.73], [-2.654, 3.041, 14.729], [-2.656, 0.309, 15.216], [-1.055, 3.032, 16.821], [-4.278, -2.428, 16.832], [-2.68, 0.314, 18.293], [-0.298, 4.465, 18.994], [-2.679, 3.096, 18.996], [-0.303, 1.714, 19.74], [-3.48, 1.713, 21.145], [-1.911, -0.98, 21.218], [-0.486, 1.892, 22.676], [-3.077, 3.395, 23.233], [-0.244, 4.834, 23.236]]}, "structure_relaxed_in_r2scan": {"lattice_angstrom": [[0.0, 5.523, 0.0], [-4.783, -2.761, 0.0], [1.06, 1.074, 40.023]], "species": ["Zr", "Zr", "Zr", "N", "N", "N", "Zr", "Zr", "Ni", "Ga", "Ga", "Ga", "N", "N", "N", "Ga", "Ga", "Ga", "N", "N", "N", "Ga", "Ga", "Ga", "N", "N", "N", "Ga", "Ga", "Ga", "N", "N", "N", "Ga", "Ga", "Ga", "N", "N", "N", "Ga", "Ga", "Ga", "N", "N", "N", "Ga", "Ga", "Ga", "Ga", "Ga", "N", "N", "N", "Ga", "Zr", "N", "N", "N", "Zr", "Zr", "Zr", "Ni", "Ni", "Zr", "Zr", "Zr", "Zr", "Ni", "Ni", "Zr", "Zr", "Zr", "Zr", "Ni", "Ni"], "cartesian_positions_angstrom": [[-0.011, 3.774, -15.238], [-3.224, -1.772, -15.234], [-1.632, 1.01, -13.837], [-1.623, 3.241, -13.778], [-3.568, -0.132, -13.786], [0.299, -0.128, -13.768], [-0.032, 3.749, -12.29], [-3.218, -1.771, -12.29], [-1.62, 0.951, -11.374], [-3.373, 1.981, -10.06], [0.145, 1.972, -10.058], [-1.602, 4.436, -10.049], [-3.204, 1.867, -8.101], [-0.005, 1.867, -8.098], [-1.604, -0.906, -8.093], [-4.798, 2.786, -7.468], [-1.604, 2.773, -7.466], [-3.192, 0.025, -7.47], [-3.192, 0.012, -5.508], [-0.006, 0.012, -5.508], [-1.6, 2.77, -5.506], [-0.004, 1.852, -4.875], [-1.599, -0.911, -4.876], [-3.194, 1.851, -4.875], [0.0, 1.841, -2.917], [-1.594, -0.92, -2.917], [-3.188, 1.841, -2.917], [-3.188, 0.0, -2.277], [0.0, 0.0, -2.277], [-1.594, 2.761, -2.277], [-3.188, 0.0, -0.32], [0.0, 0.0, -0.32], [-1.594, 2.761, -0.32], [0.0, 1.841, 0.32], [-1.594, -0.92, 0.32], [-3.188, 1.841, 0.32], [0.0, 1.841, 2.277], [-1.594, -0.92, 2.277], [-3.188, 1.841, 2.277], [-3.188, 0.0, 2.917], [0.0, 0.0, 2.917], [-1.594, 2.761, 2.917], [-3.185, 0.002, 4.898], [0.019, -0.027, 4.873], [-1.609, 2.793, 4.872], [-0.008, 1.838, 5.566], [-1.594, -0.879, 5.538], [-3.153, 1.821, 5.538], [-4.541, 3.11, 7.748], [-1.169, 2.794, 7.745], [-2.968, 1.944, 7.602], [-1.395, -0.782, 7.603], [0.245, 1.981, 8.886], [-2.836, 0.204, 8.721], [-0.553, 1.523, 10.756], [-2.368, 0.475, 10.664], [-0.579, 3.141, 11.981], [-3.951, -2.081, 11.971], [-2.103, -1.092, 12.346], [-3.584, 1.482, 12.359], [-0.286, 1.668, 13.835], [-0.291, 4.415, 14.714], [-2.66, 3.009, 14.71], [-2.663, 0.264, 15.231], [-1.016, 2.967, 16.835], [-4.239, -2.48, 16.801], [-2.535, 0.107, 18.263], [0.048, 4.188, 18.94], [-2.596, 2.667, 18.944], [-0.058, 1.334, 19.997], [-3.212, 1.23, 21.392], [-1.631, -1.456, 20.756], [-0.654, 2.309, 23.093], [-3.248, 3.754, 22.574], [-0.647, 5.294, 22.644]]}}, {"contact_face": "(100)", "contact_strains_percent": [5.3, -1.5], "area_angstrom2": 35.2, "formula": "Ga31N36Ni8Zr22", "electron_barrier_eV": 0.84, "hole_barrier_eV": 2.31, "interface_energy_J_per_m2": -1.85, "rough_electron_barrier_at_the_opposite_face_eV": 0.79, "depth_of_the_deepest_atom_whose_bonding_differs_from_the_bulks_angstrom": 5.2, "k_mesh": [6, 4, 1], "largest_force_eV_per_angstrom": 0.039, "relaxation_settled": true, "thickest_mixed_layer_angstrom": 3.6, "contact_atoms": 30, "contact_atoms_over_3.6_angstrom_from_the_semiconductors": 12, "structure_from_the_learned_potential": {"lattice_angstrom": [[0.0, 5.523, 0.0], [-6.377, 0.0, 0.0], [3.489, -1.11, 38.54]], "species": ["Zr", "Zr", "Ni", "Ni", "N", "Zr", "Zr", "N", "N", "Zr", "N", "Zr", "Zr", "Ga", "Ga", "Ga", "N", "N", "N", "N", "Ga", "Ga", "Ga", "Ga", "N", "N", "N", "N", "Ga", "Ga", "Ga", "Ga", "N", "N", "N", "N", "Ga", "Ga", "Ga", "Ga", "N", "N", "N", "N", "Ga", "Ga", "Ga", "Ga", "N", "N", "N", "N", "Ga", "Ga", "Ga", "Ga", "N", "N", "N", "N", "Ga", "Ga", "Ga", "Ga", "Ga", "Ga", "N", "N", "N", "Ga", "N", "Ga", "Zr", "N", "N", "N", "Zr", "Zr", "N", "Zr", "Zr", "Ni", "Ni", "Zr", "Zr", "Zr", "Zr", "Ni", "Ni", "Zr", "Zr", "Zr", "Zr", "Ni", "Ni", "Zr", "Zr"], "cartesian_positions_angstrom": [[-1.344, 3.073, -16.317], [-5.59, 0.346, -15.996], [-3.471, 1.858, -15.244], [-3.27, 4.519, -15.212], [-6.037, 5.189, -13.923], [-5.491, 3.162, -13.85], [-1.519, 0.662, -13.757], [-3.642, 1.972, -13.36], [-3.06, 4.771, -13.328], [-4.597, 0.382, -12.537], [-0.522, 2.189, -12.521], [-2.452, 3.2, -12.18], [-0.033, 2.032, -10.342], [-4.863, 4.648, -10.057], [-1.447, 4.738, -10.007], [-3.194, 1.611, -10.007], [-0.01, 1.851, -8.187], [-4.767, 4.608, -8.083], [-3.204, 1.815, -8.064], [-1.577, 4.617, -8.043], [-1.603, 2.763, -7.469], [-4.789, 2.764, -7.468], [-6.361, 0.019, -7.452], [-3.179, 5.509, -7.423], [-3.187, -0.004, -5.487], [-4.788, 2.761, -5.522], [0.008, 0.009, -5.511], [-1.593, 2.758, -5.521], [-4.782, 4.6, -4.861], [-0.0, 1.844, -4.864], [-1.587, 4.601, -4.866], [-3.189, 1.843, -4.866], [-4.783, 4.602, -2.917], [0.0, 1.841, -2.917], [-1.594, 4.602, -2.917], [-3.188, 1.841, -2.917], [-3.188, 0.0, -2.277], [-4.783, 2.761, -2.277], [0.0, 0.0, -2.277], [-1.594, 2.761, -2.277], [-3.188, 0.0, -0.32], [-4.783, 2.761, -0.32], [0.0, 0.0, -0.32], [-1.594, 2.761, -0.32], [-4.783, 4.602, 0.32], [0.0, 1.841, 0.32], [-1.594, 4.602, 0.32], [-3.188, 1.841, 0.32], [-4.783, 4.602, 2.277], [0.0, 1.841, 2.277], [-1.594, 4.602, 2.277], [-3.188, 1.841, 2.277], [-3.188, 0.0, 2.917], [-4.783, 2.761, 2.917], [0.0, 0.0, 2.917], [-1.594, 2.761, 2.917], [-3.178, -0.01, 4.886], [-4.748, 2.753, 4.883], [-0.061, 0.037, 4.827], [-1.595, 2.748, 4.938], [-4.792, 4.606, 5.478], [0.039, 1.871, 5.524], [-1.6, 4.586, 5.53], [-3.192, 1.808, 5.575], [-5.836, -0.221, 7.444], [-1.485, 2.455, 8.275], [-1.446, 4.479, 7.584], [-3.163, 1.679, 7.586], [-6.168, 1.724, 7.564], [-3.058, 5.383, 8.319], [-4.84, 4.488, 8.972], [-4.636, 2.515, 8.599], [-0.588, 4.479, 9.895], [-2.43, 5.409, 10.23], [-4.126, 2.454, 10.596], [-0.587, 3.129, 11.536], [-2.204, 1.817, 11.166], [-4.127, 4.627, 11.173], [-6.084, 0.154, 11.418], [-5.372, 1.906, 12.275], [-1.062, 4.688, 12.901], [-3.143, 0.679, 13.571], [-3.264, 3.415, 13.629], [-1.064, 1.984, 14.858], [-5.164, 4.797, 14.852], [-2.078, 4.757, 15.932], [-4.186, 2.012, 15.795], [0.042, 0.64, 16.933], [0.053, 3.377, 16.935], [-4.205, 4.768, 18.014], [-2.12, 2.006, 18.025], [-5.27, 2.007, 19.037], [-1.051, 4.765, 19.087], [-3.133, 3.425, 20.253], [-3.13, 0.6, 20.233], [-1.028, 2.042, 21.253], [-5.27, 4.782, 21.265]]}, "structure_relaxed_in_r2scan": {"lattice_angstrom": [[0.0, 5.523, 0.0], [-6.377, 0.0, 0.0], [3.412, -1.227, 38.414]], "species": ["Zr", "Zr", "Ni", "Ni", "N", "Zr", "Zr", "N", "N", "Zr", "N", "Zr", "Zr", "Ga", "Ga", "Ga", "N", "N", "N", "N", "Ga", "Ga", "Ga", "Ga", "N", "N", "N", "N", "Ga", "Ga", "Ga", "Ga", "N", "N", "N", "N", "Ga", "Ga", "Ga", "Ga", "N", "N", "N", "N", "Ga", "Ga", "Ga", "Ga", "N", "N", "N", "N", "Ga", "Ga", "Ga", "Ga", "N", "N", "N", "N", "Ga", "Ga", "Ga", "Ga", "Ga", "Ga", "N", "N", "N", "Ga", "N", "Ga", "Zr", "N", "N", "N", "Zr", "Zr", "N", "Zr", "Zr", "Ni", "Ni", "Zr", "Zr", "Zr", "Zr", "Ni", "Ni", "Zr", "Zr", "Zr", "Zr", "Ni", "Ni", "Zr", "Zr"], "cartesian_positions_angstrom": [[-1.305, 3.2, -16.279], [-5.566, 0.434, -15.997], [-3.371, 2.0, -15.204], [-3.279, 4.638, -15.176], [-6.043, 5.258, -13.938], [-5.516, 3.226, -13.9], [-1.499, 0.754, -13.755], [-3.717, 2.062, -13.34], [-3.026, 4.884, -13.266], [-4.606, 0.428, -12.476], [-0.538, 2.252, -12.474], [-2.524, 3.253, -12.146], [-0.061, 2.079, -10.353], [-4.753, 4.563, -10.076], [-1.527, 4.809, -10.006], [-3.178, 1.605, -10.021], [-0.016, 1.851, -8.192], [-4.765, 4.6, -8.093], [-3.214, 1.808, -8.071], [-1.586, 4.615, -8.041], [-1.61, 2.757, -7.483], [-4.797, 2.758, -7.478], [-6.362, 0.015, -7.473], [-3.186, 5.507, -7.416], [-3.189, -0.006, -5.476], [-4.791, 2.759, -5.518], [0.008, 0.007, -5.513], [-1.597, 2.756, -5.519], [-4.786, 4.599, -4.866], [-0.004, 1.842, -4.87], [-1.586, 4.599, -4.874], [-3.193, 1.843, -4.87], [-4.783, 4.602, -2.917], [0.0, 1.841, -2.917], [-1.594, 4.602, -2.917], [-3.188, 1.841, -2.917], [-3.188, 0.0, -2.277], [-4.783, 2.761, -2.277], [0.0, 0.0, -2.277], [-1.594, 2.761, -2.277], [-3.188, 0.0, -0.32], [-4.783, 2.761, -0.32], [0.0, 0.0, -0.32], [-1.594, 2.761, -0.32], [-4.783, 4.602, 0.32], [0.0, 1.841, 0.32], [-1.594, 4.602, 0.32], [-3.188, 1.841, 0.32], [-4.783, 4.602, 2.277], [0.0, 1.841, 2.277], [-1.594, 4.602, 2.277], [-3.188, 1.841, 2.277], [-3.188, 0.0, 2.917], [-4.783, 2.761, 2.917], [0.0, 0.0, 2.917], [-1.594, 2.761, 2.917], [-3.173, -0.01, 4.881], [-4.744, 2.755, 4.872], [-0.057, 0.036, 4.817], [-1.589, 2.749, 4.922], [-4.791, 4.608, 5.485], [0.043, 1.87, 5.526], [-1.593, 4.585, 5.537], [-3.184, 1.809, 5.578], [-5.854, -0.199, 7.46], [-1.48, 2.491, 8.265], [-1.429, 4.496, 7.571], [-3.147, 1.698, 7.57], [-6.181, 1.737, 7.533], [-3.012, 5.413, 8.344], [-4.83, 4.537, 8.953], [-4.644, 2.535, 8.564], [-0.55, 4.442, 9.943], [-2.35, 5.444, 10.244], [-4.205, 2.468, 10.521], [-0.639, 3.074, 11.577], [-2.284, 1.862, 11.194], [-4.082, 4.625, 11.154], [-6.002, 0.064, 11.488], [-5.395, 1.899, 12.255], [-1.154, 4.699, 12.903], [-3.192, 0.717, 13.571], [-3.318, 3.402, 13.558], [-1.084, 2.002, 14.821], [-5.169, 4.81, 14.811], [-2.068, 4.768, 15.906], [-4.12, 2.03, 15.788], [0.075, 0.654, 16.87], [0.092, 3.395, 16.885], [-4.17, 4.793, 17.957], [-2.126, 2.044, 18.0], [-5.327, 1.999, 19.003], [-1.033, 4.821, 19.003], [-3.156, 3.424, 20.161], [-3.16, 0.617, 20.14], [-1.052, 2.033, 21.139], [-5.362, 4.802, 21.136]]}}], "notes_on_the_results": {"notes": ["in cells 1 and 2 one or more of the contact's atoms have at least four N neighbours, as in their nitride, which the mixed layer's thickness can miss; the barrier is that of this reacted interface", "in cells 1 and 2 the two interfaces together hold much more N than the semiconductor's formula gives, as the search could add and remove atoms; a real contact with less N to draw on could have another barrier", "at electron barriers under 0.29 eV the Fermi level is inside r²SCAN's own conduction band, whose electrons may hold the barrier up", "in all of its cells the two crystals have mixed, so the interface isn't abrupt: the barrier there is that of the mixed layer found, and not of the contact's own crystal and face, and the interface energy includes the heat of that reaction, as far as this thin cell and short search let it go", "the search could add or remove atoms at the chemical potentials given, as if from a reservoir, and the interface energy includes what that gained; had the two crystals been their only source, with pure elements left over, the same cells would give −0.99 J/m², or less if those elements reacted in turn"]}, "run_times": ["structure search with the learned potential PET-MAD, 3 runs (75 to 142 atoms): 344 to 852 s each on 16 vCPUs (AMD EPYC).", "r²SCAN relaxation in our DFT code, 2 runs (75 to 97 atoms): 118 to 165 s each on 16 vCPUs (AMD EPYC).", "r²SCAN single point in our DFT code (75 atoms): 262 s on 16 vCPUs (AMD EPYC).", "r²SCAN single point in our DFT code (97 atoms): 119 s on 16 vCPUs (AMD EPYC)."]}